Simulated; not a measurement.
{"formula": "MgCo4Ge6", "space_group": "I-42m", "property": "electric field gradients and quadrupole couplings", "method": {"name": "r²SCAN", "program": "dft", "known_error": "In our tests on 74 crystals, 83 quadrupole couplings of various elements lay typically 10% from the measured ones, and within 25% four times in five, though small ones can be far off."}, "notes": ["The gradients are for atoms at rest. Vzz is the tensor's principal value of largest size. A coupling is the size of eQVzz/h, for the isotope's tabulated quadrupole moment Q (Stone, IAEA, INDC(NDS)-0833, 2021). A site's number counts its element's sites in the structure's order."], "caution": "Some of these results are doubtful; see the notes after them.", "values": {"sites": {"Mg": {"Vzz_1e21_V_per_m2": 1.7, "asymmetry": 0.0, "isotope": "25Mg", "quadrupole_coupling_size_MHz": 8.2, "highest_NQR_line_MHz": 2.46}, "Co": {"Vzz_1e21_V_per_m2": -3.29, "asymmetry": 0.47, "Vzz_axis": "at right angles to c", "isotope": "59Co", "quadrupole_coupling_size_MHz": 33.4, "highest_NQR_line_MHz": 7.0}, "Ge1": {"Vzz_1e21_V_per_m2": 17.2, "asymmetry": 0.58, "isotope": "73Ge", "quadrupole_coupling_size_MHz": 81.5, "highest_NQR_line_MHz": 13.2}, "Ge2": {"Vzz_1e21_V_per_m2": -16.8, "asymmetry": 0.14, "isotope": "73Ge", "quadrupole_coupling_size_MHz": 79.9, "highest_NQR_line_MHz": 13.3}}}, "structure": {"cell": {"a": 6.102, "c": 8.602}, "sites": [["Mg", "2a", 0, 0, 0], ["Co", "8i", 0.1807, 0.1807, 0.4211], ["Ge", "4c", 0, 0.5, 0], ["Ge", "8i", 0.1662, 0.1662, 0.7055]], "relaxed_in": "r²SCAN", "starting_structure": "a calculated one from the Materials Project"}, "ground_state": {"method": "r²SCAN", "program": "dft", "energy_above_hull_meV_per_atom": 0, "magnetic_order": "none"}, "notes_on_the_results": {"notes": ["By Löwdin's projections, Co's d orbitals hold 8.07 electrons, and dxy + dx²−y² − (dxz + dyz)/2 − dz² is −0.17, with z along the axis of Vzz. These counts move charge from anions to cations, so they compare only between sites with like neighbours, and to about 0.03 electron. A positive imbalance makes Vzz more positive, but uneven p orbitals, which aren't counted, often outweigh it.", "At Mg, Ge1 and Ge2, a coarser mesh of k-points may change the gradient by up to a quarter, or by 0.04 × 10²¹ V/m² where it is small."]}, "run_times": {"this_property": ["r²SCAN single point with electric field gradients (11 atoms, 1,152 k-points): 16 s on 16 vCPUs (AMD EPYC).", "r²SCAN single point with electric field gradients (11 atoms, 8×8×8 k-mesh): 27 s on 4 vCPUs (AMD EPYC).", "r²SCAN single point (11 atoms, 8×8×8 k-mesh): 38 s on 4 vCPUs (AMD EPYC).", "Together these used 8.6 vCPU-minutes."]}}